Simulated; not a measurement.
{"formula": "Ni2GeO4", "space_group": "Fd-3m", "property": "lattice thermal conductivity", "of": {"temperature_K": 300}, "method": {"name": "the phonons' Boltzmann equation with three-phonon, four-phonon and isotope scattering but none by spins, and wave-like tunnelling between branches, on forces from r²SCAN+U", "program": "The DFT code, phono3py 4.13 and FourPhonon 1.3, with our own scripts for the force constants", "known_error": "In our test of r²SCAN near 300 K on 44 crystals that are bonded in three dimensions, it lay typically 13% above single crystals' measured values and 50% above polycrystals', and one in ten was off by a factor of 2. None of those was a metal or a magnet, or held hydrogen."}, "notes": ["The crystal is taken as perfectly ordered, and any mixing of its elements on one kind of site, as in a solid solution, would usually lower the conductivity, and greatly if their masses differ widely.", "The conductivity is a mean over directions, for the perfect lattice as it is at 0 K, whether or not that survives to this temperature.", "The force constants were fitted to the forces in 22 randomly displaced supercells, with Born charges found by perturbation theory with PBEsol+U, on the crystal as relaxed in that.", "The strongest bonds set the cubic forces' share, which says little of a loosely held atom.", "The carriers' medians are weighted by the heat that each mode carries, and that of the free path needn't be the product of the other two. These medians follow whichever modes still carry the heat, so more scattering can raise them.", "Branches are counted from the lowest at each wavevector.", "The phonons' mesh has 729 wavevectors, and a listed mode's share of the heat is that of all its equivalent wavevectors together. The modes nearest Γ also stand for the longer waves that the mesh misses, so their shares, and those of the lowest frequencies, depend on the mesh.", "Tunnelling between branches is in the conductivity, and is left out of the shares of the heat and of the medians. Tunnelling isn't calculated again for any figure in grains, with one isotope or without four-phonon scattering.", "The grains' walls are taken to scatter every phonon.", "The heat capacity and the diffusivity too are the vibrations' alone.", "Wavevectors q are in the reciprocal axes of the conventional cell.", "The remaining notes are on the crystal's structure and ground state.", "In our tests on oxides of divalent Mn or Ni, the gap in r²SCAN with a U was mostly too narrow, by up to 1.8 eV.", "r²SCAN+U can choose the wrong magnetic order, or give one to a crystal that really has none."], "caution": "The crystal's structure or ground state is in some doubt; see the notes after the results.", "structure": {"origin_choice": 2, "cell": {"a": 8.239}, "sites": [["Ni", "16c", 0, 0, 0], ["Ge", "8b", 0.375, 0.375, 0.375], ["O", "32e", 0.2503, 0.2503, 0.2503]], "relaxed_in": "r²SCAN+U (U = 2.4 eV on Ni)", "starting_structure": "a calculated one from the Materials Project"}, "values": {"conductivity_W_per_m_K": 37, "isotopically_pure_conductivity_W_per_m_K": 38, "conductivity_in_100_nm_grains_W_per_m_K": 15, "lattice_thermal_diffusivity_mm2_per_s": 12, "isochoric_heat_capacity_MJ_per_m3_K": 3.09, "heat_carriers": {"median_free_path_nm": 180, "median_speed_km_per_s": 3.8, "median_lifetime_ps": 41, "percent_of_heat_capacity_that_carries_half_the_heat": 0.74}, "frequency_below_which_heat_is_carried_cm-1": {"50%": 76, "90%": 181}, "percent_of_heat_by_frequency_cm-1": {"0 to 50": 16, "50 to 75": 31, "75 to 100": 14, "100 to 125": 14, "125 to 150": 10, "150 to 175": 5, "175 to 200": 3, "200 to 225": 2, "225 to 250": 1, "over 250": 4}, "percent_of_heat_by_branch": {"1": 24, "2": 31, "3": 31, "4": 2, "5": 1, "6": 1, "7 to 42": 10}, "modes_that_carry_the_most_heat": [{"branch": 3, "at": "q = (1/9, 1/9, 1/9)", "equivalent_wavevectors": 8, "frequency_cm-1": 58, "speed_km_per_s": 7.3, "lifetime_ps": 150, "percent_of_heat": 12.7}, {"branch": 2, "at": "q = (2/9, 2/9, 0)", "equivalent_wavevectors": 12, "frequency_cm-1": 51, "speed_km_per_s": 4.0, "lifetime_ps": 140, "percent_of_heat": 4.1}, {"branch": 2, "at": "q = (2/9, 0, 0)", "equivalent_wavevectors": 6, "frequency_cm-1": 36, "speed_km_per_s": 3.9, "lifetime_ps": 230, "percent_of_heat": 4.0}, {"branch": 1, "at": "q = (2/9, 0, 0)", "equivalent_wavevectors": 6, "frequency_cm-1": 36, "speed_km_per_s": 3.9, "lifetime_ps": 230, "percent_of_heat": 4.0}, {"branch": 1, "at": "q = (1/3, 1/9, 1/9)", "equivalent_wavevectors": 24, "frequency_cm-1": 58, "speed_km_per_s": 3.7, "lifetime_ps": 84, "percent_of_heat": 3.9}, {"branch": 3, "at": "q = (2/9, 0, 0)", "equivalent_wavevectors": 6, "frequency_cm-1": 65, "speed_km_per_s": 7.1, "lifetime_ps": 64, "percent_of_heat": 3.7}, {"branch": 1, "at": "q = (1/9, 1/9, 1/9)", "equivalent_wavevectors": 8, "frequency_cm-1": 30, "speed_km_per_s": 3.8, "lifetime_ps": 160, "percent_of_heat": 3.6}, {"branch": 2, "at": "q = (1/9, 1/9, 1/9)", "equivalent_wavevectors": 8, "frequency_cm-1": 30, "speed_km_per_s": 3.8, "lifetime_ps": 160, "percent_of_heat": 3.6}], "heat_capacity_weighted_anharmonic_linewidth_percent_of_frequency": 0.93, "cubic_forces_at_classical_thermal_displacements_percent_of_harmonic": 16, "four_phonon_percent_of_heat_carrying_phonons_scattering": 3, "tunnelling_percent_of_conductivity": 1}, "ground_state": {"method": "r²SCAN+U", "program": "dft", "energy_above_hull_meV_per_atom": 0, "magnetic_order": "antiferromagnetic"}, "notes_on_the_results": {"notes": ["The forces are those of its antiferromagnetic order at 0 K. Its spins then have less symmetry than the crystal, so the fit averages the force constants over their domains, and misses the harmonic forces by 1.0%. Heat that the spins carry is left out, and so is their scattering of phonons. In our test at 300 K, MnF₂, MnO and MnTe, and NiO and Fe₂O₃ with a U, came out at 0.7 to 1.4 times their measured conductivities, but Cr₂O₃ at 3.4 times.", "The conductivity would be 3% higher without four-phonon scattering, and unchanged in the relaxation-time approximation.", "Our own correction for the longest sound waves, which phono3py's mesh samples poorly, gives 15% of the conductivity.", "A separate calculation of its harmonic spectrum, by frozen waves, found no imaginary mode at its own wavevectors.", "The remaining notes are on the crystal's structure and ground state.", "Learned potentials relaxed some other structures of this formula and put them higher, and DFT didn't calculate them, so one may still be lower."]}, "run_times": {"this_property": ["Drawing of randomly displaced supercells: 1 s on 4 vCPUs (AMD EPYC).", "r²SCAN+U single point, 26 runs (spin-polarised): from 61 s (84 atoms, 4 k-points) to 37 min (140 atoms, 2×2×2 k-mesh) on 16 vCPUs, summing to 2.8 h.", "PBEsol+U single point, 2 runs (28 atoms, spin-polarised): 54 s (36 k-points) and 3.0 min (150 k-points) on 4 vCPUs (AMD EPYC).", "PBEsol+U relaxation (28 atoms, 36 k-points, spin-polarised, 4 steps): 49 s on 16 vCPUs (AMD EPYC).", "PBEsol+U single point with band energies, 2 runs (28 atoms, 150 k-points, spin-polarised): 53 s (bands at 6 k-points) and 1.9 min (bands at 64 k-points) on 16 vCPUs.", "PBEsol+U DFPT permittivity and Born charges with their ground state (28 atoms, 64 k-points, 240-point k-mesh for the field's response in a reduced basis, spin-polarised): 14 min on 32 vCPUs (Intel Xeon).", "phono3py and FourPhonon, phonon Boltzmann transport with three-phonon scattering and randomly sampled four-phonon processes, after a fit of force constants to given forces (14 atoms, 729 three-phonon q-points): 95 s on 16 vCPUs (AMD EPYC).", "Together these used 54 vCPU-hours."]}}